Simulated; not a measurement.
{"formula": "Sr2BN2F", "space_group": "Pnma", "property": "vacancy", "of": {"defect": "N vacancy", "site": ["N", "4c", 0.3173, 0.25, 0.7293], "charge": 0}, "method": {"name": "r²SCAN supercell, relaxed in a fixed cell", "program": "dft", "known_error": "In 25 pure metals the vacancy's energy was 0.3 eV from the measured one on average and up to 1.1 eV off, and five vacancies other than O's in compounds with a gap were 0.2 to 1.1 eV too low; no alloy or metallic compound was checked, and of magnetic compounds only two oxides, whose O vacancies were 0.3 and 0.9 eV too high."}, "notes": ["It is in a supercell of 72 atoms that repeats every 10.6 Å.", "In the compound the chemical potential of N is at most its element's, and wherever it is lower, the vacancy costs less by as much.", "Only the neutral defect was calculated, though in a crystal with a gap a charged one may cost less.", "An element's sites are numbered in the order in which the structure lists them.", "The remaining notes are on the crystal's structure and ground state.", "The gap in r²SCAN is typically 20 to 30% too narrow, by our tests."], "structure": {"cell": {"a": 9.865, "b": 3.908, "c": 10.197}, "sites": [["Sr", "4c", 0.0262, 0.25, 0.1616], ["Sr", "4c", 0.1767, 0.25, 0.5201], ["B", "4c", 0.2289, 0.25, 0.8276], ["N", "4c", 0.1472, 0.25, 0.9337], ["N", "4c", 0.3173, 0.25, 0.7293], ["F", "4c", 0.4538, 0.25, 0.1005]], "relaxed_in": "r²SCAN", "starting_structure": "a measured one from the Crystallography Open Database"}, "values": {"formation_energy_with_its_atom_put_in_its_element_eV": 3.97, "the_same_with_no_atom_moved_eV": 4.27, "element_as": "N₂ molecules", "change_of_net_moment_muB": 1.0}, "ground_state": {"method": "r²SCAN", "program": "dft", "energy_above_hull_meV_per_atom": 0, "magnetic_order": "none"}, "notes_on_the_results": {"notes": ["Of the sites that DFT relaxed, the cheapest is N2.", "Relaxing moves the nearest atom, B, by 0.03 Å outwards.", "The crystal's gap in r²SCAN is 3.06 eV, and the vacancy leaves 1.0 electrons in it, about 2.5 eV above the valence band.", "A learned potential (PET-OMat) gave DFT its first guesses, and found no other low minimum by pushing the atoms around this vacancy. Also relaxed: N1, 0.16 eV higher (its largest move is N's 0.46 Å, its shortest new contact is N–Sr at 3.09 Å and its highest filled level lies about 2.4 eV above the valence band)."]}, "run_times": {"this_property": ["The learned potential PET-OMat, relaxations of a supercell with a vacancy (71 atoms, 2 defect positions): 2.3 min on 16 vCPUs (AMD EPYC).", "r²SCAN relaxation in a fixed cell, 7 runs (6 k-points): from 28 s (72 atoms, 4 steps) to 45 s (71 atoms, spin-polarised, 6 steps) on 16 vCPUs (AMD EPYC), summing to 4.4 min.", "r²SCAN single point, 9 runs (71 atoms, spin-polarised): from 27 s (6 k-points) to 76 s (18 k-points) on 16 vCPUs (AMD EPYC), summing to 5.9 min.", "r²SCAN single point, 2 runs (24 atoms): 13 s (18 k-points) and 29 s (54 k-points) on 4 vCPUs (AMD EPYC).", "Together these used 3.4 vCPU-hours.", "Its runs, timed or not, include those on the perfect crystal, but not any shared ones behind its element's energy."]}}